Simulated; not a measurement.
{"formula": "SrY2InO", "space_group": "P4/mmm", "property": "electric field gradients and quadrupole couplings", "method": {"name": "r²SCAN", "program": "dft", "known_error": "In our tests on 74 crystals, 83 quadrupole couplings of various elements lay typically 10% from the measured ones, and within 25% four times in five, though small ones can be far off."}, "notes": ["The gradients are for atoms at rest. Vzz is the tensor's principal value of largest size. A coupling is the size of eQVzz/h, for the isotope's tabulated quadrupole moment Q (Stone, IAEA, INDC(NDS)-0833, 2021).", "Spin–orbit coupling is left out, which can move the gradients at and beside In. In our tests it moved some heavy elements' by next to nothing, and Bi's in Bi₂Se₃ by over half."], "caution": "Some of these results are doubtful; see the notes after them.", "structure": {"cell": {"a": 4.83, "c": 5.033}, "sites": [["Sr", "1a", 0, 0, 0], ["Y", "2e", 0, 0.5, 0.5], ["In", "1c", 0.5, 0.5, 0], ["O", "1b", 0, 0, 0.5]], "relaxed_in": "r²SCAN", "starting_structure": "a calculated one from the Alexandria database"}, "values": {"sites": {"Sr": {"Vzz_1e21_V_per_m2": -1.43, "asymmetry": 0.0, "isotope": "87Sr", "quadrupole_coupling_size_MHz": 10.5, "highest_NQR_line_MHz": 1.75}, "Y": {"Vzz_1e21_V_per_m2": -5.24, "asymmetry": 0.96}, "In": {"Vzz_1e21_V_per_m2": 3.19, "asymmetry": 0.0, "Vzz_axis": "along c", "isotope": "115In", "quadrupole_coupling_size_MHz": 59.6, "highest_NQR_line_MHz": 9.93}, "O": {"Vzz_1e21_V_per_m2": -1.66, "asymmetry": 0.0, "isotope": "17O", "quadrupole_coupling_size_MHz": 1.03, "highest_NQR_line_MHz": 0.308}}}, "ground_state": {"method": "r²SCAN", "program": "dft", "energy_above_hull_meV_per_atom": 101, "magnetic_order": "none"}, "notes_on_the_results": {"notes": ["By Löwdin's projections, In's p orbital along the axis of Vzz holds 0.87 electrons, and the two across it 0.89 each on average. These counts move charge from anions to cations, so they compare only between sites with like neighbours, and to about 0.03 electron. In our tests an imbalance of under 0.2 electron followed the gradient poorly.", "At Sr, Y and O, a coarser mesh of k-points may change the gradient by up to a quarter, or by 0.04 × 10²¹ V/m² where it is small.", "Where the asymmetry is near 1, Vzz's sign and axis say little."]}, "run_times": {"this_property": ["r²SCAN single point with electric field gradients, 2 runs (5 atoms): 23 s (1,568 k-points) and 37 s (3,168 k-points) on 4 vCPUs (Intel Xeon).", "r²SCAN single point (5 atoms, 700 k-points): 18 s on 4 vCPUs (Intel Xeon).", "Together these used 5.2 vCPU-minutes."]}}